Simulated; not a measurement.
{"kind": "the pinning of a ferroelectric domain wall by a point defect", "material": "Hf₀.₅Zr₀.₅O₂ (ordered, in planes that alternate along c)", "phase": "the polar orthorhombic phase (Pca2₁), with its long axis a, its polar and spacer layers of oxygen stacked along b, and its polar axis c. Its non-polar parent is taken as the cubic fluorite", "condition": "on its own relaxed lattice", "wall": "180° wall on (010), with the tetragonal pattern kept and the polar layers in register", "domains": "B is A under the operation (−a,b,−c) about a cation's site of the cubic fluorite. The tetragonal pattern is the oxygen columns' alternating shift along a.", "route": "As the wall moves, each oxygen stays within its own tetrahedron of cations.", "defect": "a vacancy of O, with a charge of +1", "site": "at (0.25, 0.75, 0.25) of the non-polar parent's cell. The oxygen's site has 3 cation neighbours in A and 3 in B", "method": "Plane-wave PAW DFT at 0 K, with no applied field and no zero-point energy, in our DFT code, whose builds are named with the runs below. The main method is r²SCAN+rVV10, on whose forces the structures were relaxed. The periodic cell has 216 sites and two walls, and is 45 Å long. Its vectors are held at the clean cell's, midway through a step. The defect repeats every 7.3 Å along the wall, one to 53 Å², and every energy is for that area. A uniform background balances its charge, with no correction. Its images make a charged sheet, whose field can attract a wall that is more polarisable than a domain. One wall was put at 4 places, 5.0 Å apart. At each, the defect began on its own site, wherever the switching had carried that, and its diffusion wasn't searched. Deep in a domain the defect lies 12.7 Å or more from either wall. Each time DFT relaxed it, the learned potential PET-MAD then relaxed 11 shaken copies, and DFT tried the lowest other forms that it found, and those from the wall's other places, if any. PET-MAD also relaxed up to 22 starts each time with one nearby oxygen moved by about 1 Å. DFT tried up to three low forms from those, and any like forms from the other places, short of a hop, which lowered none of the structures. Switching carries the defect along, and a wall that leaves it behind wasn't calculated. A wall's stated distance leaves out any slide or lean of under a fifth of a step. At its lowest place, the host's moves and any empty site count from a clean cell whose wall lies only about there, which can shift them by 0.1 Å or more. A climbing elastic band joins each place to the next. It began on the clean wall's path, and on another too where PET-MAD found a lower one from other orders of the moving rows. The values in r²SCAN, PBEsol, LDA and HSE06 are single points on the main method's structures, stretched to each one's own lattice, which tend to agree better than separate relaxations would. At this wall the LDA can favour the form halfway through a step, where it usually has no point. So its barriers, which count from a band's ends, can lie far under its highest climbs, as they did by 21 to 69% in three alloys that are rich in Zr. Our DFT code's energies are on a shifted 2×2×1 k-mesh, at a cutoff of 540 eV (510 in HSE06). Its search for lower electronic states was on for each of those points, and the defect's were spin-polarised.", "numerical_checks": "For 55 cases in AlN, GaN and ZnO, a cell of 1.5 or 2 times the area, with longer columns, changed 54 bindings by 0.012 eV on average (7% of their mean size, and 0.15 eV at most, though some under 0.04 eV rose by half or more), and one by 0.22 eV, or 46% (GaN's N vacancy with a charge of +3, which took another form in the wider cell). But the barrier through the defect, less the clean wall's, fell in 46 of the 47 that have one, on average by about 100% of its mean size, and in nine enough to change its sign. For three defects in PbTiO₃, at 2.25 times the area, those two changes were 27% and 87%. For six at HfO₂'s Pbca wall, at twice the area, they were 7% and 104%, and for a charged vacancy the second changed sign. At another of HfO₂'s (010) walls three bindings fell by 8 to 38%, most for a charged vacancy that had held the wall partway through a step. So barriers, and such bindings, hold only for the cell that is named. Other walls of fluorites, and the niobates, hadn't been compared so. In 16 cases VASP's bindings on the same structures differed by 4% on average. Three times as many shaken copies changed none of 15 defects in AlN, HfO₂ and PbTiO₃ by over 1 meV, but shakes can miss a lower form altogether. Only fluorites can have had such starts, and the method says if they did. ", "series": ["The 180° wall on (010), with the tetragonal pattern kept and the polar layers in register, moving so that each oxygen stays within its own tetrahedron of cations, in Hf₀.₅Zr₀.₅O₂ (ordered, in planes that alternate along c), on its own relaxed lattice, with a defect at (0.25, 0.75, 0.25) of the non-polar parent's cell, in a supercell of 216 sites, changing the defect", "The 180° wall on (010), with the tetragonal pattern kept and the polar layers in register, moving so that each oxygen stays within its own tetrahedron of cations, with a vacancy of O, with a charge of +1, at (0.25, 0.75, 0.25) of the non-polar parent's cell, in a supercell of 216 sites, changing the crystal"], "lab_check": "No measured wall energy, barrier or binding energy was found for HfO₂ or ZrO₂, so these values are unchecked. Of the first twelve 180° walls calculated in Hf₀.₅Zr₀.₅O₂, the main method's lowest is the one that is locally Pbca, which is the one that has been imaged (PMC8814215). That is a weak test, since earlier calculations agree. A preprint's line scans find more La at two of HfO₂'s walls than in the domains (arXiv:2603.15041), and our mark, set beforehand, was that La paired with a vacancy binds by over 0.05 eV at more than half of the walls. It does so at four of the six that were calculated, one of them by only 0.07 eV, and the other two give no binding, since the vacancy hops. That too is weak, as it tests only a sign, and our rule for telling a hop was settled after those runs.", "doubts": ["Some of these results are doubtful; see the notes after them."], "frame": "The wall lies in the xy plane, with the domain A above it and B below, and a step moves it upwards, so that B grows. From the non-polar parent, A's cations are shifted against its anions towards +x, and B's towards −x, and at a 90° wall both towards +z as well. A row is a line of atoms along x.", "meanings": "The binding energy is how far the lowest of the wall's places lies below the defect deep in the domain that it prefers. It's about zero or negative for a defect that repels the wall. It's counted from the named site, and another may be far lower even in a domain. The highest climb is the largest rise from any place to a later one as the wall passes, where steps beyond those calculated are taken to have the clean barrier.", "binding_energy_eV": {"r²SCAN+rVV10": 0.164, "r²SCAN": 0.119, "PBEsol": 0.125, "LDA": 0.196, "HSE06": 0.11}, "energy_deep_in_B_less_that_deep_in_A_eV": {"r²SCAN+rVV10": -0.043, "r²SCAN": -0.039, "PBEsol": -0.024, "LDA": -0.025, "HSE06": -0.026}, "clean_wall's_barrier_eV": {"r²SCAN+rVV10": 0.141, "r²SCAN": 0.158, "PBEsol": 0.127, "LDA": 0.079, "HSE06": 0.145}, "highest_climb_to_pass_the_defect_upwards_and_downwards_eV": {"r²SCAN+rVV10": [0.305, 0.348], "r²SCAN": [0.277, 0.315], "PBEsol": [0.251, 0.278], "LDA": [0.286, 0.322], "HSE06": [0.255, 0.281]}, "agreement": "The methods agree on the sign of the defect's binding energy to the wall, and span 44% of the largest value. The methods agree on the sign of the highest climb to pass the defect, in the harder direction, less the clean wall's barrier, and span 44% of the largest value.", "as_the_wall_passes": {"states": ["defect deep in A", "wall 7.6 Å below the defect", "top of band 1", "wall 0.3 Å above the defect", "top of band 2", "wall 7.5 Å above the defect", "defect deep in B"], "energies_eV": {"r²SCAN+rVV10": [0.0, -0.009, 0.131, -0.207, 0.074, -0.047, -0.043], "r²SCAN": [0.0, -0.008, 0.139, -0.158, 0.084, -0.042, -0.039], "PBEsol": [0.0, -0.007, 0.13, -0.148, 0.095, -0.025, -0.024], "LDA": [0.0, -0.008, 0.102, -0.22, 0.066, -0.027, -0.025], "HSE06": [0.0, -0.01, 0.128, -0.136, 0.095, -0.029, -0.026]}}, "in_r²SCAN+rVV10": {"clean_wall_energy_mJ_per_m2": 368, "single_domain": {"lattice_Å": {"a": 5.251, "b": 5.039, "c": 5.063}, "change_of_polarisation_as_the_wall_passes_by_Berry_phases_µC_per_cm2": 107.8}, "deep_in_A": {"a vacancy of O": {"distances_of_the_nearest_counter_ions_from_the_empty_site_Å": [2.15, 2.22, 2.25, 3.21]}, "furthest_move_of_a_host_atom": "O, by 0.17 Å"}, "deep_in_B": {"a vacancy of O": {"distances_of_the_nearest_counter_ions_from_the_empty_site_Å": [2.14, 2.21, 2.26, 3.26]}, "furthest_move_of_a_host_atom": "O, by 0.17 Å"}, "at_the_lowest_of_the_wall's_places": {"a vacancy of O": {"distances_of_the_nearest_counter_ions_from_the_empty_site_Å": [2.08, 2.09, 2.48, 2.56]}, "furthest_move_of_a_host_atom": "O, by 0.25 Å"}}, "from_the_last_filled_level_to_the_first_empty_one_on_the_k-mesh_deep_in_A_deep_in_B_and_at_the_lowest_place_eV": {"about": "The charged sheet bends the bands across this cell, which can narrow these by 1 eV or more, and in a squat cell its images can widen them. So they're neither the crystal's gap nor a lone defect's level.", "r²SCAN+rVV10": [1.36, 1.4, 1.42], "HSE06": [1.94, 1.98, 2.01], "with_the_walls_and_no_defect": {"r²SCAN+rVV10": 4.5, "HSE06": 5.62}}, "structure_in_r²SCAN+rVV10": {"about": "The atoms within 3.9 Å of the defect at the lowest of the wall's places, in Å from it.", "atoms": ["Zr 1.255 0.972 1.350", "Hf -1.279 1.001 -1.314", "O 0.017 -0.510 -2.372", "O -2.364 -0.579 -0.075", "O -0.064 -0.549 2.383", "O 2.394 -0.592 0.129", "O -0.013 -2.481 0.024", "Zr 1.332 -1.663 -1.276", "Hf -1.381 -1.705 1.327", "O -0.015 2.612 0.021", "O 0.098 2.071 -2.448", "O -0.148 2.042 2.482", "O -2.547 1.984 0.012", "O 2.559 1.981 0.052", "O -2.438 -0.088 -2.638", "O 2.411 -0.122 2.702", "O 2.617 -0.114 -2.532", "O -2.630 -0.144 2.590"]}, "notes_on_the_results": {"doubts": ["At 2 of its places the flat wall was no minimum, and all or part of it moved with no barrier.", "At its lowest place the wall is partway through a step. Holding it there costs more for a larger area, so the binding depends on the defects' spacing."]}, "run_times": ["r²SCAN+rVV10 relaxation of the unit cell in our DFT code, with starts or steps proposed by the learned potential PET-MAD, and its Berry phases (12 atoms): 55 s on 8 vCPUs (AMD EPYC).", "r²SCAN+rVV10 relaxations and elastic bands of a clean wall in our DFT code, with starts or steps proposed by the learned potential PET-MAD (108 atoms): 3,581 s on 8 vCPUs (AMD EPYC).", "r²SCAN+rVV10 single points in our DFT code, with a search for lower electronic states (108 atoms): 784 s on 8 vCPUs (AMD EPYC).", "r²SCAN+rVV10 relaxations and elastic bands of the clean wall in the defect's cell, in our DFT code, with starts or steps proposed by the learned potential PET-MAD (216 atoms): 3,399 s on 32 vCPUs (AMD EPYC).", "r²SCAN+rVV10 relaxations of the defect with the wall at one place, in our DFT code, with starts or steps proposed by the learned potential PET-MAD, 6 runs (215 atoms): 575 to 1,177 s each on 32 vCPUs (AMD EPYC, Intel Xeon).", "r²SCAN+rVV10 relaxations in our DFT code, where the defect's forms at the wall's places differed, from each other's (215 atoms): 2,999 s on 32 vCPUs (AMD EPYC).", "a search by the learned potential PET-MAD for forms of the defect with one anion moved far, and r²SCAN+rVV10 relaxations in our DFT code of any low ones, 6 runs: 200 to 382 s each on 32 vCPUs (AMD EPYC).", "r²SCAN+rVV10 elastic bands of one step of the wall, in our DFT code, with starts or steps proposed by the learned potential PET-MAD, 2 runs (215 atoms): 4,306 to 7,008 s each on 32 vCPUs (AMD EPYC).", "r²SCAN+rVV10 single points in our DFT code, with a search for lower electronic states, 2 runs (215 to 216 atoms): 1,133 to 3,769 s each on 32 vCPUs (AMD EPYC 9755, Intel Xeon).", "r²SCAN relaxation of the unit cell in our DFT code, with starts or steps proposed by the learned potential PET-MAD, and its Berry phases (12 atoms): 61 s on 8 vCPUs (AMD EPYC).", "r²SCAN single points in our DFT code, with a search for lower electronic states, 2 runs (215 to 216 atoms): 1,211 to 3,091 s each on 32 vCPUs (AMD EPYC, AMD EPYC 9755).", "PBEsol relaxation of the unit cell in our DFT code, with starts or steps proposed by the learned potential PET-MAD, and its Berry phases (12 atoms): 62 s on 8 vCPUs (AMD EPYC).", "PBEsol single points in our DFT code, with a search for lower electronic states, 2 runs (215 to 216 atoms): 314 to 1,498 s each on 32 vCPUs (AMD EPYC 9755, Intel Xeon).", "LDA relaxation of the unit cell in our DFT code, with starts or steps proposed by the learned potential PET-MAD, and its Berry phases (12 atoms): 55 s on 8 vCPUs (AMD EPYC).", "LDA single points in our DFT code, with a search for lower electronic states, 2 runs (215 to 216 atoms): 298 to 2,491 s each on 32 vCPUs (AMD EPYC, AMD EPYC 9755).", "HSE06 relaxation of the unit cell in our DFT code, with starts or steps proposed by the learned potential PET-MAD (12 atoms): 60 s on 8 vCPUs (AMD EPYC).", "HSE06 single points in our DFT code, with a search for lower electronic states (216 atoms): 3,833 s on 60 vCPUs (Intel Xeon).", "HSE06 single points in our DFT code, with a search for lower electronic states (215 atoms): 423 s on one H100."]}